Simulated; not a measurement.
{"title": "Co-reactant's ligand exchange, on α-cristobalite SiO₂(101) with 4.9 single silanols per nm²: first Zr(NMe₂)₄ binds at O–H and loses NMe₂ as HNMe₂; and in this step H₂O₂ replaces the grafted group's NMe₂ with OOH, releasing HNMe₂", "sort": "co-reactant's ligand exchange", "process": "Steps of this sort occur in a co-reactant's half-cycle of atomic layer deposition. These molecules and this surface are one of many combinations that were calculated for comparison, and need not be a working process.", "equation": "O–Zr(NMe₂)₃* + H₂O₂ → O–Zr(NMe₂)₂(OOH)* + HNMe₂", "notation": "A star marks what is bound to the surface. The atoms before a grafted atom count the surface's hydrogens that its ligands have taken, and it may be bonded to more. NMe₂ is dimethylamido.", "surface": "α-cristobalite SiO₂(101) with 4.9 single silanols per nm², carrying the product of O–H* + Zr(NMe₂)₄ → O–Zr(NMe₂)₃* + HNMe₂. Its Zr atom is bonded to one O and one OH of the face's own", "molecules": ["Zr(NMe₂)₄, tetrakis(dimethylamido)zirconium (TDMAZ)", "H₂O₂, hydrogen peroxide", "HNMe₂, dimethylamine"], "series": [{"series": "on α-cristobalite SiO₂(101) with 4.9 single silanols per nm²: first M(NMe₂)₄ binds at O–H and loses NMe₂ as HNMe₂; and in this step H₂O₂ replaces the grafted group's NMe₂ with OOH, releasing HNMe₂", "what_changes": "the central atom M", "here": "Zr"}, {"series": "on α-cristobalite SiO₂(101) with 4.9 single silanols per nm²: first ZrL₄ binds at O–H and loses L as HL; and in this step H₂O₂ replaces the grafted group's L with OOH, releasing HL", "what_changes": "the ligand L", "here": "NMe₂"}, {"series": "on α-cristobalite SiO₂(101) with 4.9 single silanols per nm²: first a precursor of Zr binds at O–H and loses NMe₂ as HNMe₂; and in this step H₂O₂ replaces the grafted group's NMe₂ with OOH, releasing HNMe₂", "what_changes": "the rest of the precursor", "here": "Zr(NMe₂)₄"}, {"series": "on α-cristobalite SiO₂(101) with 4.9 single silanols per nm²: first Zr(NMe₂)₄ binds at O–H and loses NMe₂ as HNMe₂; and in this step HY replaces the grafted group's NMe₂ with Y, releasing HNMe₂", "what_changes": "the molecule HY", "here": "H₂O₂"}], "method": {"slab": "The slab was cut from the bulk crystal, with two sheets of tetrahedra. Its lowest layers are held at the bulk's places, and their cut bonds are capped with H. Its top was annealed with the learned potential PET-MAD-S 1.6, and r²SCAN+rVV10 then chose among several forms. The cell has r²SCAN+rVV10's own lattice constants. For this record DFT relaxed all but the 40 held atoms of the slab's 139 (ZrSi₃₂C₆H₃₃N₃O₆₄), in a periodic cell of 12.86 by 12.86 Å at 99° (1.63 nm²) that is 25 Å high. Any DFT that went into making the slab beforehand, as for its lattice constants, was done in our DFT code, another plane-wave PAW code.", "dft": "Plane-wave PAW DFT in VASP 6.6.1, with a cutoff of 500 eV, the Γ point alone, Gaussian smearing of 0.01 eV and a dipole correction. Each gas is one molecule in a box, at the same cutoff. The PAW datasets are VASP's C_GW_new, H_GW, N_GW_new, O_GW_new, Si and Zr_sv_GW, whose projectors are applied in real space on slabs. Structures were converged on r²SCAN+rVV10's own forces, to 0.03 eV/Å unless a doubt says otherwise, by our optimiser, in which a learned potential only chooses the next point. Each energy is then a single point from a fresh start, with its total moment held at a whole number. Where a closed shell on a slab had orbitals that polarise easily, or a narrow gap, a start with opposed moments was tried too, and a triplet if that won, if the gap was narrow or, in r²SCAN+rVV10, if one atom had filled and empty levels close together. A molecule with a small gap was tried at other total moments. Other methods began from r²SCAN+rVV10's moments, and on a slab kept an open shell's total. The lowest state is given, and that search can miss a lower one. The values in HSE06-D3(BJ), rev-vdW-DF2 and RPBE are such single points on r²SCAN+rVV10's structures, and not those methods' own minima or saddles. RPBE has no dispersion term, so can put a state that dispersion binds, as it does a large adsorbed molecule, far too high. Short launches in RPBE start each run, seed its spins, and print the charges of r²SCAN+rVV10's orbitals, which they then hold still. Their energies and forces, of which VASP can warn, aren't used.", "search": "Paths were searched with the potential PET-MAD (PET-MAD-S 1.6, learned from r²SCAN without spin), with D3(BJ) added. From 9 choices of reacting atoms it relaxed 336 poses with the bonds half made, tried to climb from 49 of them to saddles, and drove the bonds from 30 other starts, and found 57 paths, repeats included. The choices were of these sorts: at the grafted Zr, with the molecule's hydrogen going straight to the NMe₂; at the grafted Zr, with the molecule's proton passed on by an OH bonded to one Si; at the grafted Zr, with the molecule's proton passed on by an OH bonded to one Si and one Zr. A second learned potential made 176 further searches for saddles and relaxed 200 poses of the adsorbed gas. 6 of the lowest paths were then tried in DFT. The record gives one that runs downhill from the gas if there is one, and otherwise the lowest, preferring those without side reactions. Each saddle has a negative curvature in DFT, and was followed down on both sides. A lower path, or another reaction altogether, may exist. Any barrier between the gas and the path's start wasn't searched for in DFT.", "zero_point_terms": "They are harmonic, from the vibrations of 14 atoms at and around the reacting bonds, with all the others held. Each is for r²SCAN+rVV10's own states, and needn't suit a method whose value is between others. None is given for a value whose free molecule isn't wholly among those atoms. DFT's are from central differences of 0.03 Å, which soften the turning of an X–H, so that a free H₂'s or HF's reads up to about 200i cm⁻¹. "}, "known_errors": ["This sort of step missed our check against measurements. Against 4 measured apparent activation energies, of silanes with silica's OH and of water with Al–CH₃, with zero-point terms added, r²SCAN+rVV10 was off by 0.27 eV on average (31% of their mean size), and too low in 2. On the same structures the error was 0.26 eV (30%) in HSE06-D3(BJ), 0.28 eV (33%) in rev-vdW-DF2, 0.48 eV (56%) in RPBE. Of 5 differences over 0.3 eV between those cases, r²SCAN+rVV10 had the right sign in 3, and was off by 0.45 eV (55%) on average. One reference was measured in supercritical CO₂, and one is our slope through two measured rates. No barrier of a metal precursor, or on a nitride, was checked. As a rough test of energies, one molecule's ligand exchanges in r²SCAN+rVV10 released this share of a whole cycle's measured heat, which includes the film's condensation: 72% for Al₂O₃. These checks, and any counts of repeated searches, are from calculations in our DFT code, another code. On our DFT code's structures for 81 cases, VASP's barriers and energies differed from that code's by a mean 0.016 eV in r²SCAN+rVV10 (1.4% of their mean size), by 0.009 eV or less in HSE06-D3(BJ) and RPBE (under 1%), and by 0.031 eV in rev-vdW-DF2 (3%). In the 38 quickest of 64 cases that were repeated whole, r²SCAN+rVV10's values differed by a median 0.013 eV (1%). But three of those searches ended with another path or site, and had values up to fourfold, or 1.5 eV, apart.", "In 97 random steps of this kind, searched with one potential, a second search with twice the tries found a path more than 0.1 eV lower, or one with no barrier, in 16, where barriers averaged 0.9 eV. Three slower ones hadn't ended, and neither search can find a mechanism that wasn't among its routes.", "In our DFT code, a finer k-mesh moved barriers and reaction energies by under 0.01 eV on average (under 1%), and by 0.17 eV at most.", "Energies are electronic ones, extrapolated to no smearing, with no zero-point, thermal or entropy terms and no spin–orbit coupling. They hold for this slab and coverage, and the slab's size wasn't varied for this case."], "doubts": ["Some of these results are doubtful; see the notes after them."], "reacting_bonds": {"site_and_mechanism": "at the grafted Zr, with the molecule's proton passed on by an OH bonded to one Si", "bonds_to_form": ["Zr112–O140", "H142–O105", "H109–N132"], "bonds_to_break": ["O140–H142", "O105–H109"], "bonds_free_to_break_or_stay": ["Zr112–N132"]}, "outcome": "One saddle was found on the path. The path's largest rise is from the path's end to the products apart.", "values": [{"quantity": "barrier, for a later part of the step", "definition": "The energy of the saddle less that of the path's start.", "eV": {"r²SCAN+rVV10": 0.03, "HSE06-D3(BJ)": 0.06, "rev-vdW-DF2": 0.04, "RPBE": 0.08}, "agreement": "The slab's 3 methods with dispersion span 0.03 eV.", "zero_point_term_to_add_eV": {"r²SCAN+rVV10": 0.0}}, {"quantity": "saddle's energy from the gas, for a later part of the step", "definition": "The energy of the saddle less that of the reactants apart. It's negative where the saddle lies below the gas's level.", "eV": {"r²SCAN+rVV10": -0.79, "HSE06-D3(BJ)": -0.57, "rev-vdW-DF2": -0.69, "RPBE": -0.05}, "agreement": "The slab's 3 methods with dispersion agree on the sign, and span 0.22 eV, or 28% of r²SCAN+rVV10's value. RPBE, without dispersion, has the same sign as r²SCAN+rVV10."}, {"quantity": "reverse barrier, for a part of the step", "definition": "The energy of the saddle less that of the path's end.", "eV": {"r²SCAN+rVV10": 0.83, "HSE06-D3(BJ)": 0.86, "rev-vdW-DF2": 0.76, "RPBE": 0.83}, "agreement": "The slab's 3 methods with dispersion span 0.10 eV, or 12% of r²SCAN+rVV10's value.", "zero_point_term_to_add_eV": {"r²SCAN+rVV10": -0.02}}, {"quantity": "largest rise", "definition": "Each method's own largest rise from one state to a later one, between the reactants and the products, among the states that it calculated. In r²SCAN+rVV10 it's from the path's end to the products apart.", "eV": {"r²SCAN+rVV10": 0.89, "HSE06-D3(BJ)": 0.82, "rev-vdW-DF2": 0.83, "RPBE": 0.08}, "agreement": "The slab's 3 methods with dispersion span 0.07 eV, or 8% of r²SCAN+rVV10's value."}, {"quantity": "adsorption energy", "definition": "The energy of the adsorbed complex less that of the reactants apart. It's negative where the gas binds, before it reacts. Only places near the reacting sites were searched.", "eV": {"r²SCAN+rVV10": -0.74, "HSE06-D3(BJ)": -0.53, "rev-vdW-DF2": -0.62, "RPBE": 0.07}, "agreement": "The slab's 3 methods with dispersion agree on the sign, and span 0.21 eV, or 28% of r²SCAN+rVV10's value. RPBE, without dispersion, has the opposite sign to r²SCAN+rVV10."}, {"quantity": "reaction energy", "definition": "The energy of the products apart less that of the reactants apart. It's negative where the step releases energy. The surface after was relaxed from this path's end, and may not be in its lowest form.", "eV": {"r²SCAN+rVV10": -0.73, "HSE06-D3(BJ)": -0.62, "rev-vdW-DF2": -0.61, "RPBE": -0.88}, "agreement": "The slab's 3 methods with dispersion agree on the sign, and span 0.12 eV, or 16% of r²SCAN+rVV10's value. RPBE, without dispersion, has the same sign as r²SCAN+rVV10."}, {"quantity": "reaction energy to the lowest product found", "definition": "The same equation's energy, to the lowest product of a separate search over sites and conformers, which a learned potential proposed and DFT relaxed. No path to that product was calculated. This case's series take this value. Its route or site, before it relaxed: at the grafted Zr, with the molecule's proton passed on by an OH bonded to one Si. In it O97 is bonded to H142 and Si73; Zr112 is bonded to O98, N123, O140, N132, O141 and O104; O140 is bonded to O141 and Zr112; H142 is bonded to O97.", "eV": {"r²SCAN+rVV10": -1.14, "HSE06-D3(BJ)": -0.99, "rev-vdW-DF2": -1.06, "RPBE": -1.16}, "agreement": "The slab's 3 methods with dispersion agree on the sign, and span 0.15 eV, or 13% of r²SCAN+rVV10's value. RPBE, without dispersion, has the same sign as r²SCAN+rVV10."}, {"quantity": "reaction energy before anything leaves", "definition": "The energy of the path's end less that of the reactants apart.", "eV": {"r²SCAN+rVV10": -1.61, "HSE06-D3(BJ)": -1.44, "rev-vdW-DF2": -1.45, "RPBE": -0.88}, "agreement": "The slab's 3 methods with dispersion agree on the sign, and span 0.17 eV, or 11% of r²SCAN+rVV10's value. RPBE, without dispersion, has the same sign as r²SCAN+rVV10."}, {"quantity": "desorption energy of what leaves", "definition": "The energy of the products apart less that of the path's end. It includes the surface's relaxation afterwards, and no barrier to it was searched for.", "eV": {"r²SCAN+rVV10": 0.89, "HSE06-D3(BJ)": 0.82, "rev-vdW-DF2": 0.83, "RPBE": 0.01}, "agreement": "The slab's 3 methods with dispersion agree on the sign, and span 0.07 eV, or 8% of r²SCAN+rVV10's value."}], "notes": ["No rate is given, since the barrier or the vibrations that were calculated don't support one.", "HSE06-D3(BJ)'s exact exchange is on VASP's coarser grid (PRECFOCK = Fast). "], "states": {"about": "All of these are r²SCAN+rVV10's, unless a key names another method. An atom's number is its place in the cell, and a bonded neighbour is any atom within about 1.3 times the sum of the covalent radii, which at a saddle can be a mere contact. Energies count from the surface before the step, with any arriving gas far away. An imaginary wavenumber is from DFT's curvature along a direction that the optimiser's model gave, so its size is roughly a lower limit. Stiff vibrations are the harmonic ones above 1300 cm⁻¹, of the atoms around the reacting bonds alone. A slab's gap and edges are those of the whole thin slab at its k-points, surface states and underside included, so they aren't the material's own. Where a molecule has no bound empty level, its LUMO is a state of its box. The dipole is the whole cell's, and is positive where its positive end is on top. Bader's charges are from VASP's smooth valence density, in basins that critic2 found, and in tests lay up to 0.23 e from those of our DFT code (about 6% of Si's, and 10% of H's). ", "in_order": [{"state": "the surface before the step", "is": "a minimum", "lengths_Å": {"H109–N132": 1.64, "O105–H109": 1.03, "Zr112–N132": 2.15}, "stiff_vibrations_per_cm": [2455], "bonded_neighbours_Å": {"O105": "H109 1.03, Si82 1.61", "H109": "O105 1.03", "Zr112": "O98 2.01, O104 2.57, N123 2.04, N114 2.05, N132 2.15", "N132": "C133 1.46, C131 1.47, Zr112 2.15"}, "bader_charges_e": {"O105": -1.51, "H109": 0.64, "Zr112": 2.45, "N132": -1.3}, "gap_eV": {"r²SCAN+rVV10": 3.79, "HSE06-D3(BJ)": 4.57}, "band_edges_from_the_vacuum_eV": {"r²SCAN+rVV10": {"highest_filled": -4.99, "lowest_empty": -1.2}, "HSE06-D3(BJ)": {"highest_filled": -5.61, "lowest_empty": -1.03}}, "dipole_e_Å": 0.33}, {"state": "the arriving gas", "is": "a molecule of H₂O₂", "lengths_Å": {"O140–H142": 0.97}, "stiff_vibrations_per_cm": [1383, 3729], "bonded_neighbours_Å": {"O140": "H142 0.97, O141 1.45", "H142": "O140 0.97"}, "bader_charges_e": {"O140": -0.61, "H142": 0.61}, "homo_lumo_gap_eV": {"r²SCAN+rVV10": 5.93, "HSE06-D3(BJ)": 7.35}}, {"state": "the adsorbed complex", "is": "a minimum off the path, the lowest that was found with the gas whole, which may lie at another site", "energy_eV": -0.74, "lengths_Å": {"O140–H142": 0.99, "O140–Zr112": 2.46, "H142–O97": 1.75}, "stiff_vibrations_per_cm": [1438, 2234, 3385], "bonded_neighbours_Å": {"O97": "H101 0.97, Si73 1.64", "Zr112": "N123 2.04, N114 2.11, N132 2.17, O98 2.06, O140 2.46, O104 2.52", "O140": "H142 0.99, O141 1.45, Zr112 2.46", "H142": "O140 0.99"}, "bader_charges_e": {"O97": -1.48, "Zr112": 2.5, "O140": -0.73, "H142": 0.68, "sum over the atoms from the gas": -0.02}, "gap_eV": {"r²SCAN+rVV10": 3.18, "HSE06-D3(BJ)": 4.21}, "dipole_e_Å": 0.1}, {"state": "the path's start", "is": "a minimum", "energy_eV": -0.82, "lengths_Å": {"Zr112–O140": 2.99, "H142–O105": 2.81, "H109–N132": 1.06, "O140–H142": 0.97, "O105–H109": 1.61, "Zr112–N132": 2.29}, "stiff_vibrations_per_cm": [1360, 1388, 1556, 2680, 3631], "bonded_neighbours_Å": {"O105": "Si82 1.57", "H109": "N132 1.06", "Zr112": "O98 1.97, O104 2.58, N123 2.03, N114 2.07, N132 2.29", "N132": "H109 1.06, C133 1.48, C131 1.48, Zr112 2.29", "O140": "H142 0.97, O141 1.46", "H142": "O140 0.97"}, "bader_charges_e": {"O105": -1.52, "H109": 0.56, "Zr112": 2.47, "N132": -1.3, "O140": -0.71, "H142": 0.66, "sum over the atoms from the gas": -0.05}, "gap_eV": {"r²SCAN+rVV10": 3.18, "HSE06-D3(BJ)": 4.19}, "dipole_e_Å": 0.65}, {"state": "the saddle", "is": "a saddle", "energy_eV": -0.79, "lengths_Å": {"Zr112–O140": 2.85, "H142–O105": 2.0, "H109–N132": 1.06, "O140–H142": 0.98, "O105–H109": 1.65, "Zr112–N132": 2.3}, "angles_deg": {"H142–O140–Zr112": 89, "N132–Zr112–O140": 74, "O140–H142–O105": 118, "H109–O105–H142": 83, "O105–H109–N132": 176, "Zr112–N132–H109": 102}, "stiff_vibrations_per_cm": [1357, 1417, 1551, 2758, 3519], "bonded_neighbours_Å": {"O105": "Si82 1.58", "H109": "N132 1.06", "Zr112": "O98 1.97, O104 2.62, N123 2.03, N114 2.07, N132 2.30", "N132": "H109 1.06, C133 1.48, C131 1.48, Zr112 2.30", "O140": "H142 0.98, O141 1.46", "H142": "O140 0.98"}, "bader_charges_e": {"O105": -1.53, "H109": 0.54, "Zr112": 2.46, "N132": -1.27, "O140": -0.7, "H142": 0.65}, "gap_eV": {"r²SCAN+rVV10": 3.18, "HSE06-D3(BJ)": 4.19}, "dipole_e_Å": 0.72}, {"state": "the path's end", "is": "a minimum", "energy_eV": -1.61, "lengths_Å": {"Zr112–O140": 2.16, "H142–O105": 0.99, "H109–N132": 1.02, "O140–H142": 1.66, "O105–H109": 2.28, "Zr112–N132": 2.38}, "stiff_vibrations_per_cm": [1417, 3236, 3438], "bonded_neighbours_Å": {"O105": "H142 0.99, Si82 1.61", "H109": "N132 1.02", "Zr112": "O98 1.96, O140 2.16, N123 2.07, N114 2.08, N132 2.38, C113 2.73", "N132": "H109 1.02, C131 1.47, C133 1.48, Zr112 2.38", "O140": "O141 1.47, Zr112 2.16", "H142": "O105 0.99"}, "bader_charges_e": {"O105": -1.52, "H109": 0.46, "Zr112": 2.48, "N132": -1.19, "O140": -0.68, "H142": 0.7}, "gap_eV": {"r²SCAN+rVV10": 3.98, "HSE06-D3(BJ)": 5.0}, "dipole_e_Å": 0.91, "other_bonds_since_the_reactants": "O104–Zr112 parted"}, {"state": "the surface after the step", "is": "a minimum", "lengths_Å": {"Zr112–O140": 2.13, "H142–O105": 0.97, "O140–H142": 1.88}, "stiff_vibrations_per_cm": [3565], "bonded_neighbours_Å": {"O105": "H142 0.97, Si82 1.65, Zr112 2.74", "Zr112": "O98 1.98, O140 2.13, O141 2.35, O105 2.74, N123 2.03, N114 2.07, C124 2.87", "O140": "O141 1.48, Zr112 2.13", "H142": "O105 0.97"}, "bader_charges_e": {"O105": -1.49, "Zr112": 2.49, "O140": -0.63, "H142": 0.68}, "gap_eV": {"r²SCAN+rVV10": 3.45, "HSE06-D3(BJ)": 4.71}, "band_edges_from_the_vacuum_eV": {"r²SCAN+rVV10": {"highest_filled": -5.29, "lowest_empty": -1.84}, "HSE06-D3(BJ)": {"highest_filled": -5.93, "lowest_empty": -1.22}}, "dipole_e_Å": 0.73, "other_bonds_since_the_reactants": "O105–Zr112 and Zr112–O141 formed, and O104–Zr112 parted"}, {"state": "the leaving gas", "is": "a molecule of C₂H₇N", "lengths_Å": {"H109–N132": 1.01}, "stiff_vibrations_per_cm": [1474, 3487], "bonded_neighbours_Å": {"H109": "N132 1.01", "N132": "H109 1.01, C133 1.45, C131 1.45"}, "bader_charges_e": {"H109": 0.39, "N132": -1.14}, "homo_lumo_gap_eV": {"r²SCAN+rVV10": 5.13, "HSE06-D3(BJ)": 5.61}}]}, "structures": {"about": "Positions in Å of the reacting groups and the atoms that hold them, with the vacuum along +z. The slab is periodic in its plane, so two bonded atoms may be printed a cell apart. The minima and saddles are r²SCAN+rVV10's.", "the path's start": "Si82 3.41 2.83 12.86; O98 3.59 -1.70 13.93; O104 6.64 -1.03 14.16; O105 3.32 2.17 14.29; H109 4.24 1.37 15.35; Zr112 4.54 -1.32 15.62; C113 5.74 -3.94 16.73; N114 6.01 -2.56 16.38; N123 3.21 -2.04 16.98; C131 4.10 1.24 17.39; N132 4.79 0.90 16.13; C133 6.13 1.52 16.09; H134 3.08 0.85 17.36; H135 4.64 0.80 18.24; H136 4.07 2.32 17.52; H137 6.58 1.38 15.10; H138 6.05 2.59 16.28; H139 6.79 1.07 16.84; O140 1.86 -0.04 15.28; O141 1.41 1.33 15.51; H142 1.73 -0.14 14.32; H143 2.21 1.83 15.00", "the saddle": "Si82 3.40 2.83 12.85; O98 3.62 -1.65 13.89; O104 6.64 -1.04 14.17; O105 3.30 2.13 14.25; H109 4.27 1.40 15.37; Zr112 4.48 -1.31 15.63; C113 5.60 -3.97 16.72; N114 5.90 -2.58 16.40; N123 3.08 -2.03 16.91; C131 4.19 1.24 17.42; N132 4.83 0.91 16.13; C133 6.18 1.51 16.05; H134 3.16 0.89 17.42; H135 4.74 0.77 18.24; H136 4.19 2.33 17.58; H137 6.59 1.38 15.05; H138 6.13 2.58 16.27; H139 6.85 1.03 16.77; O140 2.01 0.02 15.10; O141 1.47 1.27 15.64; H142 2.38 0.35 14.26; H143 2.16 1.89 15.18", "the path's end": "Si82 3.43 2.77 12.81; O98 3.26 -1.43 13.75; O104 7.05 -1.04 14.31; O105 3.32 2.22 14.32; H109 3.58 1.52 16.47; Zr112 3.27 -1.09 15.69; C113 4.67 -3.43 15.82; N114 4.99 -2.08 16.32; N123 1.81 -2.09 16.76; C131 4.26 0.70 18.19; N132 4.26 0.80 16.72; C133 5.56 1.25 16.20; H134 3.25 0.50 18.55; H135 4.92 -0.11 18.51; H136 4.61 1.63 18.65; H137 5.48 1.39 15.12; H138 5.85 2.20 16.65; H139 6.33 0.50 16.40; O140 1.75 0.41 15.36; O141 1.36 0.85 16.70; H142 2.58 1.63 14.59; H143 1.11 -0.02 17.08"}, "notes_on_the_results": {"doubts": ["The prepared surface is metastable. In r²SCAN+rVV10 the step before also gave a product 0.74 eV lower, in which a further proton or ligand had moved.", "At the path's start O105–H109 parted already. No saddle was located for that, and one may lie higher.", "One of the potential's lowest adsorbed complexes reacted as DFT relaxed it, by this step or another, so there may be a way with no barrier, or a deeper well before the saddle."]}, "run_times": ["search for the lowest product with the learned potential PET-MAD and D3(BJ), 2 runs (143 to 149 atoms): 817 to 1,055 s each on 16 vCPUs (AMD EPYC).", "first guesses at the step's saddles with the learned potential PET-MAD and D3(BJ), 3 runs (143 to 149 atoms): 500 to 910 s each on 16 vCPUs (AMD EPYC, Intel Xeon).", "relaxations with a learned potential, and not DFT, 4 runs (133 to 143 atoms): 26 to 80 s each on one shared H100.", "checks of the proposed structures with the learned potential PET-MAD and D3(BJ), 4 runs (143 to 149 atoms): 97 to 624 s each on 8 vCPUs (AMD EPYC, Intel Xeon).", "search for the step's paths with the learned potential PET-MAD and D3(BJ), 2 runs (143 atoms): 6,692 to 8,315 s each on 16 vCPUs (AMD EPYC, Intel Xeon).", "searches for saddles and their ends with a learned potential, and not DFT, 6 runs (143 atoms): 33 to 579 s each on one shared H100.", "single points of a molecule or a capped cluster in HSE06-D3(BJ), ωB97M-V, r²SCAN+rVV10, in a triple-zeta basis, in PySCF, 2 runs (4 to 10 atoms): 15 to 36 s each on 8 vCPUs (AMD EPYC)."]}